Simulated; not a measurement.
{"formula": "KLi2NpBr6", "space_group": "R3", "property": "relaxed structure and formation energy", "method": {"name": "r²SCAN+U (U = 1 eV on Np)", "program": "dft", "known_error": "On 18 oxides and halides of Np and Pu in our tests, each left out of the fit of its elements' energies, it missed measured formation enthalpies by 0.04 eV per atom on average, but, partly against estimated enthalpies, it put some halides 0.05 to 0.27 too low."}, "notes": ["A learned potential took the relaxation's first steps, and DFT finished it. No distortion of lower symmetry was looked for, except any that an order of spins or orbitals brings, so the crystal may be unstable against one.", "The values with spin–orbit coupling rest on a further run, with no atom moved and the spins started along c. All the others leave it out.", "The hull is built from a list of measured and predicted phases of these elements, in the same method. Most of those were relaxed by a learned potential and then loosely by DFT, which in a few left the potential's cell as it was.", "The energies of the metals with a U, and of O₂, F₂ and Cl₂, each have a shift that is fitted to measured formation enthalpies.", "In our tests on halides, partly against estimated enthalpies, the method favoured trivalent Np too much, by up to 0.25 eV per atom, which bears on the energy above the hull.", "A label such as Li1 counts that element's sites, in the structure's order.", "The formation energy is relative to bcc K, bcc Li, Np's fitted energy and solid Br₂.", "Our list of phases has no other structure of this formula, so none was compared.", "The moments on neptunium are the spins alone, without the orbital moment, which opposes the spin and is usually as large or larger. The real moments on neptunium, and their order, may be quite different, or they may vanish.", "Neptunium has no stable isotope, so this crystal is radioactive.", "The formation energy isn't corrected for spin–orbit coupling.", "In our tests on NpO₂ and PuO₂, the gap in r²SCAN+U was 0.9 to 1.4 eV too narrow (against the measured gaps in McCleskey et al., J. Appl. Phys. 113, 013515, 2013).", "r²SCAN+U can choose the wrong magnetic order, or give one to a crystal that really has none."], "caution": "Some of these results are doubtful; see the notes after them.", "values": {"formation_energy_eV_per_atom": -1.853, "energy_above_hull_meV_per_atom": 49, "band_gap_eV": 2.87, "gap_is_direct": true, "least_direct_gap_eV": 2.87, "density_g_per_cm3": 4.19, "volume_Å3_per_atom": 30.51, "magnetic_order": "ferromagnetic", "kind_of_order_is_decided_in_this_method": false, "net_moment_μB_per_formula_unit": 4.0, "band_gap_with_spin_orbit_eV": 2.81, "dimensions_of_bonding": 3, "is_polar": true, "nearest_neighbours_Å": {"Li–Br": 2.67, "Np–Br": 2.92, "K–Br": 3.18}, "neighbours": {"K": "6 Br (3 at 3.18 and 3 at 3.34 Å) [KBr₆ octahedron, angles 75 to 111°]", "Li1": "6 Br (3 at 2.67 and 3 at 2.96 Å) [LiBr₆ octahedron, uneven bonds, angles 84 to 96°]", "Li2": "6 Br (3 at 2.74 and 3 at 2.89 Å) [LiBr₆ octahedron, angles 81 to 97°]", "Np": "6 Br at 2.92 Å [NpBr₆ octahedron, angles 80 to 102°]", "Br1": "2 Li at 2.74 and 2.96 Å, 1 Np at 2.92 Å and 1 K at 3.34 Å", "Br2": "2 Li at 2.67 and 2.89 Å, 1 Np at 2.92 Å and 1 K at 3.18 Å"}, "shortest_distances_of_other_pairs_Å": {"Li–Np": 3.9}, "lowest_mixture_of_other_formulas": [{"formula": "LiBr", "space_group": "P6_3mc", "share_of_atoms": 0.4, "formation_energy_eV_per_atom": -1.743, "structure_is_from": "the Materials Project"}, {"formula": "K2NpBr5", "space_group": "Pnma", "share_of_atoms": 0.4, "formation_energy_eV_per_atom": -2.023, "structure_is_by_analogy": true}, {"formula": "NpBr3", "space_group": "P6_3/m", "share_of_atoms": 0.2, "formation_energy_eV_per_atom": -1.975, "structure_is_from": "the Materials Project"}], "energy_above_that_mixture_meV_per_atom": 49}, "structure": {"cell": {"a": 7.309, "c": 19.788}, "sites": [["K", "3a", 0, 0, 0], ["Li", "3a", 0, 0, 0.2108], ["Li", "3a", 0, 0, 0.7147], ["Np", "3a", 0, 0, 0.5179], ["Br", "9b", 0.0006, 0.3596, 0.4534], ["Br", "9b", 0.084, 0.7437, 0.284]], "relaxed_in": "r²SCAN+U (U = 1 eV on Np)", "before_relaxation": {"source": "a calculated one from the Alexandria database", "space_group": "R3", "cell": {"a": 7.341, "c": 20.049}, "sites": [["K", "3a", 0, 0, 0], ["Li", "3a", 0, 0, 0.2099], ["Li", "3a", 0, 0, 0.7141], ["Np", "3a", 0, 0, 0.5186], ["Br", "9b", 0.0022, 0.3549, 0.453], ["Br", "9b", 0.0856, 0.7439, 0.2826]]}}, "notes_on_the_results": {"notes": ["Through its 6 Br, Li1 shares edges with 3 Np, and corners with 6 Li (Li–Br–Li 137 to 152°). Through its 6 Br, Li2 shares a face with 1 Np, and corners with 6 Li (Li–Br–Li 137 to 152°) and 3 Np. Through its 6 Br, Np shares a face with 1 Li, edges with 3 Li, and corners with 3 Li. That count leaves out K.", "The LiBr in the mixture lies 7 meV per atom below its usual form, which is in space group Fm-3m (COD 9008664).", "The magnetic order is undecided, since the lowest states are too close to rank with confidence. The spins lie 7.3 Å or more apart and hardly couple, so they would be paramagnetic at all but the lowest temperatures.", "Occupations of the f shells' natural orbitals, out of 1 for each spin, with U = 1 eV on Np: Np, majority 1.00 × 4, 0.04 × 2, 0.01 and minority 0.03 × 3, 0.01 × 3, 0.00. These 5f orbitals are found without spin–orbit coupling, which would mix them, so the real states are combinations of them.", "The electrons with a U may settle in several states, and this is the lowest that a search found in this cell.", "The band gap is direct, at Γ. Both edges of the gap belong to the majority spin. The conduction bands are as low at the zone-boundary point k = (0, 0.5, 1), to within 0.01 eV. Here k is in the reciprocal axes of the conventional cell."]}, "run_times": {"relaxation_and_ground_state": ["The learned potential PET-OMat, first guess at the structure, which DFT may not use (10 atoms): 10 s on 4 vCPUs (AMD EPYC).", "r²SCAN+U single point, 8 runs (spin-polarised): from 24 s (10 atoms, 16 k-points, light settings) to 2.3 min (10 atoms, 5×5×5 k-mesh) on 4 vCPUs, summing to 6.6 min.", "r²SCAN+U single point, 4 runs (spin-polarised): from 26 s (20 atoms, 32 k-points, light settings) to 67 s (20 atoms, 64 k-points) on 16 vCPUs (Intel Xeon), summing to 2.8 min.", "r²SCAN+U search for the lowest filling of the orbitals, 2 runs (10 atoms, 2×2×2 k-mesh, spin-polarised, light settings): 24 to 36 s each on 4 vCPUs (Intel Xeon).", "r²SCAN+U relaxation (10 atoms, 50 k-points, spin-polarised, 8 steps): 72 s on 16 vCPUs (Intel Xeon).", "r²SCAN+U single point with band energies, 2 runs (10 atoms, 128 k-points, spin-polarised): 16 s (bands at 41 k-points) and 54 s (bands at 19 k-points) on 16 vCPUs.", "r²SCAN+U single point with band energies (10 atoms, 25 k-points, bands at 12 k-points, spin-polarised): 31 s on 4 vCPUs (AMD EPYC).", "r²SCAN+U+SOC single point with band energies (10 atoms, 25 k-points, bands at 12 k-points): 58 s on 16 vCPUs (Intel Xeon).", "Together these used 2.2 vCPU-hours."]}}